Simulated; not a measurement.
{"title": "PH₂* → PH* + H*, at the two atoms of one dimer (Si–PH₂ and Si–H) on Si(001)-2×1, with one P atom just under the site", "sort": "decomposition of an adsorbed fragment", "process": "epitaxy on Si from the vapour, or its doping, pretreatment or contamination", "equation": "PH₂* → PH* + H*", "surface": "Si(001)-2×1, with one P atom just under the site: rows of dimers, eight to a cell. It is clean but for the reacting site. The site is the two atoms of one dimer (Si and Si), of which the first bears PH₂ and the second H. In the equation, * marks a group on the surface.", "series": [{"series": "decomposition of an adsorbed fragment, as a guest atom changes (reaction: PH₂* → PH* + H*; crystal: Si; face: (001)-2×1; cover of the other sites: none; other atom's group: H; at the two atoms of one dimer (Si–PH₂ and Si–H))", "what_changes": "a guest atom", "here": "with one P atom just under the site"}, {"series": "decomposition of an adsorbed fragment, as the reaction changes (crystal: Si; face: (001)-2×1; cover of the other sites: none; site: the two atoms of one dimer; other atom's group: H; a guest atom: with one P atom just under the site)", "what_changes": "the reaction", "here": "PH₂* → PH* + H*, at the two atoms of one dimer (Si–PH₂ and Si–H)"}], "method": {"slab": "The slab has 7 atomic layers, and was built at the bulk's r²SCAN+rVV10 lattice constants. Its lowest two layers are held, as is the underside's ending of H. The top's reconstruction and cover were chosen, and weren't tested against others. For this record DFT relaxed all but the 64 held atoms of the slab's 148 (Si₁₁₁P₂H₃₅), in a periodic cell of 15.37 by 15.37 Å at 90° (2.36 nm²) that is 25 Å high.", "dft": "Plane-wave PAW DFT in our DFT code, with a cutoff of 510 eV (around which the plane waves fade out), the single k-point (0.25, 0.25), Gaussian smearing of 0.02 eV and a dipole correction. Structures were converged on r²SCAN+rVV10's own forces, to 0.03 eV/Å unless a doubt says otherwise, by our optimiser, in which a learned potential only chooses the next point. Each energy is then a single point with a search for lower electronic states, magnetic ones included. The values in HSE06-D3(BJ), rev-vdW-DF2 and RPBE are such single points on r²SCAN+rVV10's structures, and not those methods' own minima or saddles. RPBE has no dispersion term, so can put a state that dispersion binds, as it does a large adsorbed molecule, far too high.", "search": "Paths were searched with the potential PET-MAD (PET-MAD-S 1.6, learned from r²SCAN without spin), with D3(BJ) added. From 16 choices of reacting atoms it relaxed 107 poses with the bonds half made, tried to climb from 16 of them to saddles, and drove the bonds from 10 other starts, and found 14 paths, repeats included. The choices were of these sorts: the group's H moves to a surface Si atom that is two bonds from its site, and its P atom bonds to a surface Si atom that is bonded to its site; the group's H moves to a surface Si atom that is two bonds from its site, and its P atom bonds to a surface Si atom that is two bonds from its site; the group's H moves to a surface Si atom that is two bonds from its site, and its P atom bonds to a surface Si atom that is three or more bonds from its site; the group's H moves to a surface Si atom that is three or more bonds from its site, and its P atom bonds to a surface Si atom that is bonded to its site; the group's H moves to a surface Si atom that is three or more bonds from its site, and its P atom bonds to a surface Si atom that is two bonds from its site; the group's H moves to a surface Si atom that is three or more bonds from its site, and its P atom bonds to a surface Si atom that is three or more bonds from its site. 3 of the lowest paths were then tried in DFT. The record gives one that runs downhill from the gas if there is one, and otherwise the lowest, preferring those without side reactions. Each saddle has a negative curvature in DFT, and was followed down on both sides. A lower path, or another reaction altogether, may exist.", "zero_point_terms": "They are harmonic, from the vibrations of 12 atoms at and around the reacting bonds, with all the others held. Each is for r²SCAN+rVV10's own states, and needn't suit a method whose value is between others.", "warnings": "The optimiser's points go through the program's interface for dynamics, which can warn of a trajectory's energy whenever the search jumps to an unrelated structure. A real change of electronic state at a given structure shows against its single point, and is then listed as a doubt."}, "known_errors": ["This sort of step missed our check against measurements. Against a barrier that we estimated from the measured lifetime of SiH₃ on Si(001) and an assumed prefactor, with zero-point terms added and the lowest of our mechanisms, r²SCAN+rVV10 was 0.34 eV too low (36% of its size). On the same structures the error was 0.34 eV (37%) in HSE06-D3(BJ), 0.53 eV (56%) in rev-vdW-DF2, 0.40 eV (43%) in RPBE.", "In 94 random steps of this kind, a second search with two to four times the tries found a path more than 0.1 eV lower, or one with no barrier, in 6, where barriers averaged 1.0 eV. Six slower ones hadn't ended, and neither search can find a mechanism that wasn't among its routes.", "On our structures, mostly of non-metals, VASP's single points repeated 133 of r²SCAN+rVV10's barriers to 0.008 eV on average (1% of their mean size), and 159 reaction energies to 0.012 eV (1%). A finer k-mesh moved such values by under 0.01 eV on average (under 1%), and by 0.17 eV at most.", "Energies are electronic ones, extrapolated to no smearing, with no zero-point, thermal or entropy terms and no spin–orbit coupling. They hold for this slab and coverage, and the slab's size wasn't varied for this case."], "doubts": ["Some of these results are doubtful; see the notes after them."], "reacting_bonds": {"site_and_mechanism": "the group's H moves to a surface Si atom that is two bonds from its site, and its P atom bonds to a surface Si atom that is two bonds from its site", "bonds_to_form": ["H148–Si7", "P146–Si15"], "bonds_to_break": ["P146–H148"]}, "outcome": "Two saddles were found on the path.", "values": [{"quantity": "barrier", "definition": "The energy of saddle 1 less that of the surface before the step. It's the path's largest rise from a minimum to a later saddle. The path itself starts 0.07 eV above the latter, and no barrier between those two was calculated.", "eV": {"r²SCAN+rVV10": 0.66, "HSE06-D3(BJ)": 0.87, "rev-vdW-DF2": 0.8, "RPBE": 0.82}, "agreement": "The slab's 3 methods with dispersion span 0.21 eV, or 32% of r²SCAN+rVV10's value.", "zero_point_term_to_add_eV": {"r²SCAN+rVV10": -0.09}}, {"quantity": "reverse barrier", "definition": "The energy of saddle 1 less that of the path's end. It's the largest such rise on the way back from the path's end.", "eV": {"r²SCAN+rVV10": 0.84, "HSE06-D3(BJ)": 0.9, "rev-vdW-DF2": 0.93, "RPBE": 0.93}, "agreement": "The slab's 3 methods with dispersion span 0.09 eV, or 11% of r²SCAN+rVV10's value.", "zero_point_term_to_add_eV": {"r²SCAN+rVV10": -0.09}}, {"quantity": "reaction energy", "definition": "The energy of the path's end less that of the surface before the step. It's negative where the step releases energy. The product is the minimum in which this path ends, and may not be the lowest.", "eV": {"r²SCAN+rVV10": -0.18, "HSE06-D3(BJ)": -0.04, "rev-vdW-DF2": -0.13, "RPBE": -0.11}, "agreement": "The slab's 3 methods with dispersion agree on the sign, and span 0.14 eV, or 78% of r²SCAN+rVV10's value. RPBE, without dispersion, has the same sign as r²SCAN+rVV10.", "zero_point_term_to_add_eV": {"r²SCAN+rVV10": 0.0}}, {"quantity": "reaction energy to the lowest product found", "definition": "The same equation's energy, to the lowest product of a separate search over sites and conformers, which a learned potential proposed and DFT relaxed. No path to that product was calculated. This case's series take this value. Its route or site, before it relaxed: the group's H moves to a surface Si atom that is three or more bonds from its site, and its P atom bonds to a surface Si atom that is two bonds from its site. In it Si7 is bonded to P23, P146, Si8 and Si19; Si16 is bonded to H147, Si28, Si32 and Si15; P146 is bonded to H148, Si11 and Si7; H147 is bonded to Si16.", "eV": {"r²SCAN+rVV10": -0.9, "HSE06-D3(BJ)": -0.79, "rev-vdW-DF2": -0.77, "RPBE": -0.74}, "agreement": "The slab's 3 methods with dispersion agree on the sign, and span 0.13 eV, or 14% of r²SCAN+rVV10's value. RPBE, without dispersion, has the same sign as r²SCAN+rVV10."}], "rate_constants": {"about": "log₁₀ of rates in s⁻¹ over one saddle at one site, by harmonic transition-state theory. Each takes its method's energies, and r²SCAN+rVV10's quantum vibrations of the atoms that the zero-point terms cover, with those under 50 cm⁻¹ raised to that. The spread is that of the methods with dispersion. It isn't the whole error, since tunnelling, other paths, anharmonic motion and the other atoms' entropy are left out. None is given where a barrier is too low for the theory, or from a molecule that the method binds by under 3kT. They haven't been checked against measurements, and aren't rates of growth or etching.", "tables": [{"of": "From the surface before the step over saddle 1.", "rates": [{"celsius": 400, "log10_per_second": {"r²SCAN+rVV10": 8.1, "HSE06-D3(BJ)": 6.6, "rev-vdW-DF2": 7.1, "RPBE": 6.9}, "spread_in_decades": 1.5}, {"celsius": 600, "log10_per_second": {"r²SCAN+rVV10": 9.1, "HSE06-D3(BJ)": 7.9, "rev-vdW-DF2": 8.3, "RPBE": 8.2}, "spread_in_decades": 1.2}, {"celsius": 800, "log10_per_second": {"r²SCAN+rVV10": 9.8, "HSE06-D3(BJ)": 8.8, "rev-vdW-DF2": 9.1, "RPBE": 9.0}, "spread_in_decades": 1.0}, {"celsius": 1000, "log10_per_second": {"r²SCAN+rVV10": 10.2, "HSE06-D3(BJ)": 9.4, "rev-vdW-DF2": 9.7, "RPBE": 9.6}, "spread_in_decades": 0.8}]}, {"of": "Backwards from the path's end over saddle 1.", "rates": [{"celsius": 400, "log10_per_second": {"r²SCAN+rVV10": 7.6, "HSE06-D3(BJ)": 7.2, "rev-vdW-DF2": 7.0, "RPBE": 6.9}, "spread_in_decades": 0.6}, {"celsius": 600, "log10_per_second": {"r²SCAN+rVV10": 9.0, "HSE06-D3(BJ)": 8.6, "rev-vdW-DF2": 8.5, "RPBE": 8.5}, "spread_in_decades": 0.5}, {"celsius": 800, "log10_per_second": {"r²SCAN+rVV10": 9.8, "HSE06-D3(BJ)": 9.6, "rev-vdW-DF2": 9.5, "RPBE": 9.4}, "spread_in_decades": 0.3}, {"celsius": 1000, "log10_per_second": {"r²SCAN+rVV10": 10.4, "HSE06-D3(BJ)": 10.2, "rev-vdW-DF2": 10.1, "RPBE": 10.1}, "spread_in_decades": 0.3}]}]}, "notes": ["Where two minima follow each other on the path, the saddle between them wasn't located. They can differ in conformation or in bonding.", "HSE06-D3(BJ)'s values are less sure, since the program warned of the surface before the step, saddle 1, saddle 2 and the path's end (dispersion reference change)."], "states": {"about": "All of these are r²SCAN+rVV10's, unless a key names another method. An atom's number is its place in the cell, and a bonded neighbour is any atom within about 1.3 times the sum of the covalent radii, which at a saddle can be a mere contact. Energies count from the surface before the step, with any arriving gas far away. An imaginary wavenumber is from DFT's curvature along a direction that the optimiser's model gave, so its size is a lower limit. Stiff vibrations are the harmonic ones above 1300 cm⁻¹, of the atoms around the reacting bonds alone. Bader's charges are left out where their basins were doubtful, and on a slab with covalent bonds between like atoms, where their signs can mislead. Löwdin's are on another scale, and are too positive by the electrons that their orbitals miss, as their mean shows. Atoms' moments are Hirshfeld's. A slab's gap and edges are those of the whole thin slab at its k-points, surface states and underside included, so they aren't the material's own. Those points omit Γ, so they can overstate even the slab's gap, and serve only to compare states. The dipole is the whole cell's, and is positive where its positive end is on top.", "in_order": [{"state": "the surface before the step", "is": "a minimum", "energy_eV": 0.0, "lengths_Å": {"H148–Si7": 4.15, "P146–Si15": 4.62, "P146–H148": 1.43}, "stiff_vibrations_per_cm": [2325, 2348], "bonded_neighbours_Å": {"Si7": "P23 2.38, Si19 2.41, Si8 2.42", "Si15": "Si16 2.32, Si31 2.39, Si27 2.40", "P146": "H147 1.43, H148 1.43, Si11 2.27", "H148": "P146 1.43"}, "loewdin_charges_e": {"Si7": -0.1, "Si15": -0.15, "P146": 0.01, "H148": 0.04, "mean of all atoms": 0.04}, "moments_muB": {"cell": 1.0, "Si8": 0.54}, "gap_eV": {"r²SCAN+rVV10": 0.35, "HSE06-D3(BJ)": 0.64}, "band_edges_from_the_vacuum_eV": {"r²SCAN+rVV10": {"highest_filled": -5.07, "lowest_empty": -4.72}, "HSE06-D3(BJ)": {"highest_filled": -5.17, "lowest_empty": -4.52}}, "dipole_e_Å": -0.33}, {"state": "the path's start", "is": "a minimum", "energy_eV": 0.07, "lengths_Å": {"H148–Si7": 3.01, "P146–Si15": 4.55, "P146–H148": 1.42}}, {"state": "saddle 1", "is": "a saddle", "energy_eV": 0.66, "lengths_Å": {"H148–Si7": 1.63, "P146–Si15": 5.14, "P146–H148": 2.06}, "angles_deg": {"P146–H148–Si7": 145, "H148–P146–Si15": 133}, "imaginary_wavenumber_per_cm": 525, "stiff_vibrations_per_cm": [1336, 2305], "bonded_neighbours_Å": {"Si7": "H148 1.63, P23 2.32, Si19 2.39, Si8 2.40", "Si15": "Si16 2.30, Si31 2.35, Si27 2.35", "P146": "H147 1.43, Si11 2.19", "H148": "Si7 1.63"}, "loewdin_charges_e": {"Si7": 0.13, "Si15": 0.03, "P146": -0.19, "H148": 0.0, "mean of all atoms": 0.04}, "moments_muB": {"cell": 1.0, "Si8": 0.57, "Si15": 0.46, "Si16": -0.45}, "gap_eV": {"r²SCAN+rVV10": 0.28, "HSE06-D3(BJ)": 0.55}, "dipole_e_Å": -0.48}, {"state": "intermediate 1", "is": "a minimum", "energy_eV": 0.43, "lengths_Å": {"H148–Si7": 1.49, "P146–Si15": 4.59, "P146–H148": 3.57}}, {"state": "intermediate 2", "is": "a minimum", "energy_eV": 0.23, "lengths_Å": {"H148–Si7": 1.49, "P146–Si15": 4.69, "P146–H148": 3.39}}, {"state": "saddle 2", "is": "a saddle", "energy_eV": 0.37, "lengths_Å": {"H148–Si7": 1.49, "P146–Si15": 3.54, "P146–H148": 4.49}, "angles_deg": {"P146–H148–Si7": 105, "H148–P146–Si15": 137}, "imaginary_wavenumber_per_cm": 78, "stiff_vibrations_per_cm": [2156, 2317], "bonded_neighbours_Å": {"Si7": "H148 1.49, P23 2.34, Si19 2.38, Si8 2.43", "Si15": "Si16 2.34, Si27 2.34, Si31 2.39", "P146": "H147 1.43, Si11 2.25", "H148": "Si7 1.49"}, "loewdin_charges_e": {"Si7": 0.23, "Si15": 0.05, "P146": -0.04, "H148": -0.05, "mean of all atoms": 0.04}, "moments_muB": {"cell": 1.0, "P146": 0.58, "Si16": 0.51, "Si15": -0.36}, "gap_eV": {"r²SCAN+rVV10": 0.48, "HSE06-D3(BJ)": 0.82}, "dipole_e_Å": -0.4}, {"state": "the path's end", "is": "a minimum", "energy_eV": -0.18, "lengths_Å": {"H148–Si7": 1.49, "P146–Si15": 2.42, "P146–H148": 5.43}, "stiff_vibrations_per_cm": [2158, 2314], "bonded_neighbours_Å": {"Si7": "H148 1.49, P23 2.36, Si19 2.40, Si8 2.43", "Si15": "Si27 2.33, Si16 2.39, Si31 2.47, P146 2.42", "P146": "H147 1.43, Si11 2.40, Si15 2.42", "H148": "Si7 1.49"}, "loewdin_charges_e": {"Si7": 0.23, "Si15": 0.11, "P146": -0.05, "H148": -0.05, "mean of all atoms": 0.04}, "moments_muB": {"cell": 1.0, "Si16": 0.58}, "gap_eV": {"r²SCAN+rVV10": 0.47, "HSE06-D3(BJ)": 0.83}, "dipole_e_Å": -0.36}]}, "structures": {"about": "Positions in Å of the reacting groups and the atoms that hold them, with the vacuum along +z. The slab is periodic in its plane, so two bonded atoms may be printed a cell apart. The minima and saddles are r²SCAN+rVV10's.", "the path's start": "Si7 8.25 3.96 15.23; Si8 10.65 3.84 14.88; Si11 8.36 7.62 14.91; Si15 8.46 11.51 14.89; Si16 10.77 11.54 14.84; Si19 7.80 2.08 13.80; P23 7.85 5.71 13.68; Si27 7.78 9.58 13.73; Si31 7.78 13.46 13.78; P146 7.46 7.59 16.97; H147 6.12 7.47 16.49; H148 7.62 6.18 17.14", "saddle 1": "Si7 8.35 4.03 15.02; Si8 10.74 3.88 14.89; Si11 8.37 7.57 15.03; Si15 8.46 11.50 14.90; Si16 10.76 11.54 14.84; Si19 7.75 2.05 13.82; P23 7.87 5.78 13.58; Si27 7.77 9.53 13.81; Si31 7.78 13.45 13.79; P146 7.69 6.86 16.99; H147 6.32 6.82 16.55; H148 7.87 4.94 16.28", "saddle 2": "Si7 8.47 3.89 14.96; Si8 10.87 3.89 15.32; Si11 8.41 7.74 14.87; Si15 8.38 11.43 14.88; Si16 10.71 11.48 14.91; Si19 7.80 1.91 13.81; P23 7.83 5.77 13.72; Si27 7.82 9.58 13.56; Si31 7.78 13.51 13.87; P146 7.58 8.56 16.80; H147 6.27 8.69 16.25; H148 7.71 4.10 16.22", "the path's end": "Si7 8.46 3.91 14.98; Si8 10.87 3.89 15.33; Si11 8.43 7.98 14.84; Si15 8.36 11.22 14.95; Si16 10.74 11.44 14.94; Si19 7.79 1.92 13.83; P23 7.81 5.86 13.81; Si27 7.86 9.63 13.33; Si31 7.76 13.40 13.95; P146 7.79 9.50 16.57; H147 6.42 9.51 16.14; H148 7.71 4.08 16.26"}, "notes_on_the_results": {"doubts": ["In at least one state a bare dimer is flat, with opposed spins, where the clean face's are buckled. ", "The program warned of the lowest product in HSE06-D3(BJ) (dispersion reference change).", "The program warned of the electronic state or energy of intermediate 2 (changed order)."]}, "run_times": ["relaxations with the learned potential PET-MAD and D3(BJ) (148 atoms): 76 s on 8 vCPUs (AMD EPYC).", "r²SCAN+rVV10 relaxation in our DFT code, with the learned potential PET-MAD choosing the steps, 18 runs (148 to 150 atoms): 219 to 1,893 s each on 16 vCPUs (AMD EPYC, Intel Xeon).", "r²SCAN+rVV10 single point in our DFT code, with a search for lower electronic states, 22 runs (148 atoms): 118 to 1,725 s each on 16 vCPUs (AMD EPYC, Intel Xeon).", "search for the step's paths with the learned potential PET-MAD and D3(BJ) (148 atoms): 2,809 s on 16 vCPUs (AMD EPYC).", "r²SCAN+rVV10 search for saddles and their ends in our DFT code, with the learned potential PET-MAD choosing the steps (148 atoms): 5,566 s on 16 vCPUs (AMD EPYC).", "rev-vdW-DF2 single point in our DFT code, with a search for lower electronic states, 2 runs (148 atoms): 148 to 159 s each on 16 vCPUs (AMD EPYC).", "RPBE single point in our DFT code, with a search for lower electronic states, 2 runs (148 atoms): 86 to 88 s each on 16 vCPUs (AMD EPYC).", "HSE06-D3(BJ) single point in our DFT code, with a search for lower electronic states (148 atoms): 20 s on one H200.", "rev-vdW-DF2 single points on 3 structures in our DFT code, with a search for lower electronic states (148 atoms): 783 s on 16 vCPUs (AMD EPYC).", "RPBE single points on 3 structures in our DFT code, with a search for lower electronic states (148 atoms): 765 s on 16 vCPUs (AMD EPYC).", "HSE06-D3(BJ) single points on 3 structures in our DFT code, with a search for lower electronic states (148 atoms): 59 s on one H200.", "r²SCAN+rVV10 force constants by finite differences in our DFT code, 4 runs (148 atoms): 2,008 to 2,438 s each on 16 vCPUs (AMD EPYC).", "search for the lowest product with the learned potential PET-MAD and D3(BJ) (148 atoms): 433 s on 16 vCPUs (Intel Xeon).", "HSE06-D3(BJ) single point in our DFT code, with a search for lower electronic states (148 atoms): 697 s on 16 vCPUs (AMD EPYC)."]}